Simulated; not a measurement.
{"material": "amorphous As₂₈Sb₁₁Ge₆Se₄₃.₅Te₁₁.₆", "family": "chalcogenide glasses", "design": {"Ge": 6, "As": 28, "Sb": 11, "Si": 0, "Ga": 0, "chalcogens": {"Se": 79, "Te": 21}}, "nominal_atomic_percent": {"As": 28, "Sb": 11, "Ge": 6, "Se": 43.45, "Te": 11.55}, "method": "A learned potential (a NEP fitted to r²SCAN-D3) cooled 16 melts of about 400 atoms from 1400 K at 0.5 K/ps in LAMMPS. The melts were cooled under 0.1 GPa, which was then released. The densities and neighbours are the potential's, at 300 K, over the 16 that stayed amorphous. The mean coordination counts an atom's neighbours, which lie within 1.18 times the sum of the covalent radii. The neighbours are counted in the same way. The rest are means over small cells, which the potential quenched faster. r²SCAN-D3 in the DFT code relaxed the atoms without spin, in a cell whose volume the potential had set, and HSE06 was run on the result. A gap lies between a cell's highest filled and lowest empty levels at Γ. The gap without tail states leaves about four orbitals per hundred atoms out of each band. The formation energy is from the elements' crystals, with no correction. The quench is many orders of magnitude faster than any real melt's, and the glass has no hydrogen or pores, so a deposited film may be denser or lighter. This composition may crystallise or unmix when it is really melted. In tests r²SCAN-D3 lowered the potential's resting cells by 20 to 75 meV/atom, so the potential's structures are approximate.", "check_against_measurements": {"summary": "This method's density was compared with 44 bulk chalcogenide glasses. It was 5% low on average and 12% low at worst, and a change between any two was off by 4.4% (root mean square). Between like glasses of one series it did no better than keeping the volume of an atom constant. The error follows the composition, for a reason that is unchecked. Ge–As–Se glasses with at most 25% Ge and at least 60% Se were 6 to 10% too light and GeS₂ 12%, while selenides with 33 to 40% Ge were within 2%, glasses with Ga within about 3%, and tellurides 0 to 5% too light. The number density is the same quantity over the known mean mass, so it has the same errors. No deposited film was compared, and nor was any gap, formation energy or coordination number.", "properties": {"density": {"bar": "met", "least_change_taken_as_resolved": "13%"}, "number density": {"bar": "met", "least_change_taken_as_resolved": "13%"}}}, "density_g_per_cm3": {"mean": 4.672, "standard_error": 0.007}, "atoms_per_nm3": {"mean": 32.056, "standard_error": 0.047}, "mean_coordination": {"mean": 2.565, "standard_error": 0.005}, "formation_energy_ev_per_atom": {"mean": -0.051, "standard_error": 0.003}, "r2scan_gap_ev": {"mean": 0.812, "standard_error": 0.057}, "r2scan_gap_without_tail_states_ev": {"mean": 1.473, "standard_error": 0.016}, "hse06_gap_ev": {"mean": 1.132, "standard_error": 0.085}, "hse06_gap_without_tail_states_ev": {"mean": 1.901, "standard_error": 0.022}, "each_glass_density_g_per_cm3": [4.651, 4.643, 4.659, 4.677, 4.69, 4.676, 4.661, 4.702, 4.668, 4.664, 4.714, 4.645, 4.632, 4.692, 4.66, 4.727], "neighbours": {"As": {"As": {"number": 1.006, "distance_angstrom": 2.516}, "Ge": {"number": 0.051, "distance_angstrom": 2.479}, "Sb": {"number": 0.069, "distance_angstrom": 2.75}, "Se": {"number": 1.448, "distance_angstrom": 2.431}, "Te": {"number": 0.448, "distance_angstrom": 2.668}}, "Ge": {"As": {"number": 0.24, "distance_angstrom": 2.479}, "Ge": {"number": 0.005, "distance_angstrom": 2.475}, "Sb": {"number": 0.008, "distance_angstrom": 2.833}, "Se": {"number": 3.359, "distance_angstrom": 2.391}, "Te": {"number": 0.385, "distance_angstrom": 2.633}}, "Sb": {"As": {"number": 0.175, "distance_angstrom": 2.75}, "Ge": {"number": 0.004, "distance_angstrom": 2.833}, "Sb": {"number": 0.009, "distance_angstrom": 2.921}, "Se": {"number": 2.44, "distance_angstrom": 2.654}, "Te": {"number": 0.545, "distance_angstrom": 2.911}}, "Se": {"As": {"number": 0.933, "distance_angstrom": 2.431}, "Ge": {"number": 0.464, "distance_angstrom": 2.391}, "Sb": {"number": 0.618, "distance_angstrom": 2.654}, "Te": {"number": 0.023, "distance_angstrom": 2.624}}, "Te": {"As": {"number": 1.085, "distance_angstrom": 2.668}, "Ge": {"number": 0.2, "distance_angstrom": 2.633}, "Sb": {"number": 0.52, "distance_angstrom": 2.911}, "Se": {"number": 0.085, "distance_angstrom": 2.624}, "Te": {"number": 0.227, "distance_angstrom": 2.807}}}, "small_cells": {"asked": 6, "relaxed": 6, "with_hse06": 6, "whose_relaxation_ended_early": 0, "with_crystalline_order": 0}, "run_times": ["a learned potential's quench at 0.5 K/ps in LAMMPS, 4 melts to a run, 4 runs (399 to 400 atoms): 6,671 to 8,291 s each on 4 vCPUs (AMD EPYC).", "a learned potential's quench of 6 small cells in LAMMPS (81 atoms): 256 s on 4 vCPUs (AMD EPYC).", "r²SCAN-D3 relaxation, 6 runs (81 to 83 atoms): 103 to 499 s each on 16 vCPUs (AMD EPYC).", "r²SCAN-D3 single point, 6 runs (81 to 83 atoms): 12 to 20 s each on 16 vCPUs (AMD EPYC, Intel Xeon).", "HSE06 single point, 6 runs (81 to 83 atoms): 31 to 59 s each on 16 vCPUs (AMD EPYC, Intel Xeon)."]}